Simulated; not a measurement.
{"formula": "Rb2ZnAsH", "space_group": "P2_1/m", "property": "relaxed structure and formation energy", "method": {"name": "r²SCAN+rVV10", "program": "dft"}, "notes": ["A learned potential took the relaxation's first steps, and DFT finished it. No distortion of lower symmetry was looked for, except any that an order of spins or orbitals brings, so the crystal may be unstable against one.", "The hull is built from a list of measured and predicted phases of these elements, in the same method. Most of those were relaxed by a learned potential and then loosely by DFT, which in a few left the potential's cell as it was.", "The formation energy leaves out zero-point energy, which matters with so much hydrogen.", "A label such as Rb1 counts that element's sites, in the structure's order.", "The formation energy is relative to bcc Rb, hcp Zn, grey As and H₂ molecules.", "Our list of phases has no other structure of this formula, so none was compared.", "The gap in r²SCAN+rVV10 is typically 20 to 30% too narrow, by our tests."], "structure": {"cell": {"a": 7.134, "b": 4.183, "c": 9.868, "beta": 109.6}, "sites": [["Rb", "2e", 0.1886, 0.25, 0.4048], ["Rb", "2e", 0.2192, 0.25, 0.9533], ["Zn", "2e", 0.5386, 0.25, 0.7551], ["As", "2e", 0.6399, 0.25, 0.2854], ["H", "2e", 0.7905, 0.25, 0.8228]], "relaxed_in": "r²SCAN+rVV10", "before_relaxation": {"source": "a calculated one from the Alexandria database", "space_group": "P2_1/m", "cell": {"a": 7.256, "b": 4.254, "c": 10.159, "beta": 110.14}, "sites": [["Rb", "2e", 0.1929, 0.25, 0.4071], ["Rb", "2e", 0.2228, 0.25, 0.952], ["Zn", "2e", 0.5391, 0.25, 0.7563], ["As", "2e", 0.641, 0.25, 0.2856], ["H", "2e", 0.7913, 0.25, 0.8249]]}}, "values": {"formation_energy_eV_per_atom": -0.455, "energy_above_hull_meV_per_atom": 27, "cohesive_energy_eV_per_atom": 2.2, "band_gap_eV": 1.91, "gap_is_direct": false, "least_direct_gap_eV": 2.0, "density_g_per_cm3": 3.74, "volume_Å3_per_atom": 27.74, "magnetic_order": "none", "dimensions_of_bonding": 3, "is_polar": false, "nearest_neighbours_Å": {"Zn–H": 1.69, "Zn–As": 2.41, "Rb–H": 2.89}, "neighbours": {"Rb1": "2 H at 3.11 Å (85° apart), 3 Zn (1 at 3.52 and 2 at 3.57 Å) and 4 As (2 at 3.57, 1 at 3.69 and 1 at 3.78 Å)", "Rb2": "3 H (1 at 2.89 and 2 at 3.06 Å), 3 Zn (1 at 3.46 and 2 at 3.51 Å) and 3 As (2 at 3.54 and 1 at 3.63 Å)", "Zn": "1 H at 1.69 Å and 2 As at 2.41 Å (As–Zn–As 120°) [ZnHAs₂ trigonal plane]", "As": "2 Zn at 2.41 Å (120° apart) and 7 Rb at 3.54 to 3.78 Å", "H": "1 Zn at 1.69 Å and 5 Rb (1 at 2.89, 2 at 3.06 and 2 at 3.11 Å)"}, "lowest_mixture_of_other_formulas": [{"formula": "Rb4ZnAs2", "space_group": "R-3m", "share_of_atoms": 0.35, "formation_energy_eV_per_atom": -0.553, "structure_is_by_analogy": true}, {"formula": "Rb2ZnH4", "space_group": "Pnma", "share_of_atoms": 0.35, "formation_energy_eV_per_atom": -0.337, "structure_is_from": "the Materials Project"}, {"formula": "RbZnAs", "space_group": "P6_3/mmc", "share_of_atoms": 0.3, "formation_energy_eV_per_atom": -0.569, "structure_is_by_analogy": true}], "energy_above_that_mixture_meV_per_atom": 27}, "notes_on_the_results": {"notes": ["Through its 2 As and 1 H, Zn shares corners with 2 Zn (Zn–As–Zn 120°). That count leaves out Rb.", "No moments survive from a start with parallel spins.", "The band gap is indirect, from a point near k = (0.5, 0.42, 0) to a point near k = (0.33, 0, −0.25). The least direct gap lies at a point near k = (0.33, 0, −0.25). Here k is in the reciprocal axes of the conventional cell."], "on_the_method": {"known_error": "On compounds with a large volume per atom in our tests, it missed measured formation enthalpies by 0.06 eV per atom and volumes by 1.7% on average. Its competing phases and elements may have used any of our builds. Put on one zero, their energies agreed within 0.13 meV per atom in nine of ten, but about one magnetic run in fifty ended in another state."}}, "run_times": {"relaxation_and_ground_state": ["The learned potential PET-MAD, first guess at the structure, which DFT may not use (10 atoms): 15 s on 4 vCPUs (AMD EPYC).", "r²SCAN+rVV10 single point (10 atoms, 36 k-points, spin-polarised): 19 s on 4 vCPUs (Intel Xeon).", "r²SCAN+rVV10 single point (10 atoms, 144 k-points): 9 s on 16 vCPUs (Intel Xeon).", "r²SCAN+rVV10 relaxation (10 atoms, 36 k-points, 5 steps): 10 s on 16 vCPUs (Intel Xeon).", "r²SCAN+rVV10 single point with band energies, 2 runs (10 atoms, 36 k-points): 7 s (bands at 49 k-points) and 9 s (bands at 98 k-points) on 16 vCPUs (Intel Xeon).", "r²SCAN+rVV10 single point with band energies (10 atoms, 36 k-points, bands at 26 k-points): 16 s on 4 vCPUs (Intel Xeon).", "Together these used 13 vCPU-minutes."]}}